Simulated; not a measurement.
{"formula": "MgIrPdIn", "space_group": "F-43m", "property": "relaxed structure and formation energy", "method": {"name": "r²SCAN", "program": "our DFT code", "known_error": "On alloys and other crystals with few anions or none in our tests, it missed measured formation enthalpies by 0.05 eV per atom and volumes by 1.5% on average. Its competing phases and elements may have used any of our builds. Put on one zero, their energies agreed within 0.13 meV per atom in nine of ten, but about one magnetic run in fifty ended in another state."}, "notes": ["A learned potential took the relaxation's first steps, and DFT finished it. No distortion of lower symmetry was looked for, except any that an order of spins or orbitals brings, so the crystal may be unstable against one.", "The values with spin–orbit coupling rest on a further run, with no atom moved. All the others leave it out. In our tests on six compounds, our DFT code and VASP differed by 0.01 eV per atom on average in the coupling's effect on the formation energy.", "The hull is built from a list of measured and predicted phases of these elements, in the same method. Most of those were relaxed by a learned potential and then loosely by DFT, which in a few left the potential's cell as it was.", "In our tests the cohesive energies of 22 transition metals missed by 0.4 eV per atom on average, and a compound carries its elements' errors in proportion.", "The states at the Fermi level are averaged over about 0.1 eV.", "Our list of phases has no other structure of this formula, so none was compared."], "caution": "Some of these results are doubtful; see the notes after them.", "values": {"formation_energy_eV_per_atom": -0.507, "energy_above_hull_meV_per_atom": 17, "cohesive_energy_eV_per_atom": 4.34, "band_gap_eV": 0.0, "states_at_fermi_level_per_eV_per_atom": 0.38, "unenhanced_sommerfeld_coefficient_mJ_per_K2_per_mol_of_atoms": 0.91, "density_g_per_cm3": 11.27, "volume_Å3_per_atom": 16.12, "magnetic_order": "none", "formation_energy_with_spin_orbit_eV_per_atom": -0.491, "band_gap_with_spin_orbit_eV": 0.0, "states_at_fermi_level_with_spin_orbit_per_eV_per_atom": 0.4, "dimensions_of_bonding": 3, "is_polar": false, "nearest_neighbours_Å": {"Ir–In": 2.76, "Mg–Pd": 2.76}, "neighbours": {"Mg": "4 Pd at 2.76 Å, 4 Ir at 2.76 Å and 6 In at 3.18 Å", "Ir": "4 In at 2.76 Å, 4 Mg at 2.76 Å and 6 Pd at 3.18 Å", "Pd": "4 Mg at 2.76 Å, 4 In at 2.76 Å and 6 Ir at 3.18 Å", "In": "4 Ir at 2.76 Å, 4 Pd at 2.76 Å and 6 Mg at 3.18 Å"}, "lowest_mixture_of_other_formulas": [{"formula": "Mg2Ir3", "space_group": "C2/m", "share_of_atoms": 0.398, "formation_energy_eV_per_atom": -0.377, "structure_is_from": "the Materials Project"}, {"formula": "MgPd6In8", "space_group": "R-3", "share_of_atoms": 0.341, "formation_energy_eV_per_atom": -0.586, "structure_is_from": "Alexandria"}, {"formula": "MgPd2In", "space_group": "Fm-3m", "share_of_atoms": 0.227, "formation_energy_eV_per_atom": -0.702, "structure_is_from": "the Materials Project"}, {"formula": "MgIrIn", "space_group": "P4_2/mmc", "share_of_atoms": 0.034, "formation_energy_eV_per_atom": -0.412, "structure_is_by_analogy": true}], "energy_above_that_mixture_meV_per_atom": 17}, "structure": {"cell": {"a": 6.366}, "sites": [["Mg", "4a", 0, 0, 0], ["Ir", "4c", 0.25, 0.25, 0.25], ["Pd", "4d", 0.75, 0.75, 0.75], ["In", "4b", 0.5, 0.5, 0.5]], "relaxed_in": "r²SCAN", "before_relaxation": {"source": "a calculated one from the Alexandria database", "space_group": "F-43m", "cell": {"a": 6.425}, "sites": [["Mg", "4a", 0, 0, 0], ["Ir", "4c", 0.25, 0.25, 0.25], ["Pd", "4d", 0.75, 0.75, 0.75], ["In", "4b", 0.5, 0.5, 0.5]]}}, "notes_on_the_results": {"notes": ["In a separate calculation of its elastic constants at 0 K, a strain lowered the structure's energy, so it came out mechanically unstable. These values are for it undistorted.", "The formation energy is relative to hcp Mg, fcc Ir, fcc Pd (ferromagnetic in r²SCAN, unlike the real metal; the moments lower that metal by about 10 meV per Pd atom) and tetragonal In.", "No lower state came from starting with parallel or opposed spins."]}, "run_times": {"relaxation_and_ground_state": ["The learned potential PET-MAD, first guess at the structure, which DFT may not use (4 atoms): 14 s on 4 vCPUs (AMD EPYC).", "Our DFT code, r²SCAN single point, 7 runs: from 5 s (4 atoms, 5×5×5 k-mesh, spin-polarised) to 19 s (8 atoms, 256 k-points, spin-polarised, light settings) on 4 vCPUs (AMD EPYC), summing to 72 s.", "Our DFT code, r²SCAN relaxation, 2 runs (4 atoms, 4 steps): 7 s (8×8×8 k-mesh) and 16 s (15×15×15 k-mesh) on 4 vCPUs (AMD EPYC).", "Our DFT code, r²SCAN single point with band energies (4 atoms, 9×9×9 k-mesh, bands at 132 k-points): 11 s on 4 vCPUs (AMD EPYC).", "Our DFT code, r²SCAN single point with density of states (4 atoms, 13×13×13 k-mesh): 15 s on 4 vCPUs (AMD EPYC).", "Our DFT code, r²SCAN+SOC single point with density of states (4 atoms, 13×13×13 k-mesh): 7 s on 16 vCPUs (AMD EPYC).", "Together these used 11 vCPU-minutes."]}}